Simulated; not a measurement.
{"material": "amorphous Hf₆₃Ta₃₇ oxide", "family": "amorphous high-κ oxides", "design": {"base": "Ta", "second": "Hf", "second_percent": 63, "third": null, "third_percent": 0, "fourth": null, "fourth_percent": 0, "nitrogen": 0}, "nominal_atomic_percent": {"Hf": 19.78, "O": 68.6, "Ta": 11.62}, "method": "One cell of this glass, which learned potentials quenched from the melt and DFT then relaxed. One cell's values scatter about the glass's. Springs kept the hot anions from pairing. So fast a quench leaves more disorder than a real glass has, and the composition may really crystallise or unmix. VASP then calculated the cells in r²SCAN+rVV10 at one k-point, without spin. A cell counts as relaxed if no force is over 0.15 eV/Å. A learned potential proposes how the ions follow a strain or a field, and directions in which it slides are pinned. That can leave one cell's modulus a fifth too high. The moduli are Voigt's averages, an upper bound. Neighbours are counted within 1.32 times the cation's usual distance to its three nearest anions, and their means are over the cations. The mean bond length averages each kind of bond's median. The formation energy is from the elements' crystals and molecules, whose runs had their own cutoff and k-meshes, with no correction. The electrons' responses are plain r²SCAN's. The spectrum is of independent electrons on a finer mesh, with the empty bands raised by HSE06's shift. Tauc's line is fitted where α is 30,000 to 200,000 per cm, and no gap is given where it ends well below the cells' lowest transitions. The index is at 633 nm, from ε∞ in a finite field, with that spectrum's dispersion.", "check_against_measurements": {"summary": "Against measurements on dense films and bulk glasses of oxides and oxynitrides, this method's mean error, and its root-mean-square error in a change, were: density 1% low and 5% (45 cases); Young's modulus 18% low and 21% (29 cases); index 1% high and 3% (34 cases); dielectric constant κ 3% low and 37% (76 cases); Tauc gap 13% low and 23% (31 cases, and 1 with no value). Over amorphous materials of all sorts, they were 1% high and 2% for 50 bond lengths, and 1% high and 13% for 53 coordination numbers. No formation energy or thermal conductivity was compared.", "properties": {"density": {"bar": "met", "least_change_taken_as_resolved": "12%"}, "Young's modulus": {"bar": "missed, with an error in a change of 21% (23% among films), against a bar of 11% and 64% for predicting no change", "least_change_taken_as_resolved": "26%"}, "refractive index": {"bar": "missed, with an error in a change of 4.1% among films, against a bar of 3.5% and 19% for predicting no change", "least_change_taken_as_resolved": "7%"}, "dielectric constant κ": {"bar": "missed, with an error in a change of 37% (45% among films), against a bar of 15% and 90% for predicting no change", "least_change_taken_as_resolved": "57%"}, "Tauc gap": {"bar": "missed, with an error in a change of 23%, against a bar of 9% and 39% for predicting no change", "least_change_taken_as_resolved": "26%"}, "mean bond length": {"bar": "missed, with an error in a change of 2.7% among films, against a bar of 2% and 22% for predicting no change", "least_change_taken_as_resolved": "4%"}, "mean coordination number": {"bar": "missed, with an error in a change of 13% (15% among films), against a bar of 10% and 69% for predicting no change", "least_change_taken_as_resolved": "17%"}}}, "atoms_in_the_cell": {"Hf": 20, "O": 70, "Ta": 12}, "density_g_per_cm3": 9.088, "youngs_modulus_gpa": 132.411, "mean_coordination": 6.5, "mean_bond_length_angstrom": 2.076, "formation_energy_ev_per_atom": -3.455, "static_dielectric_constant": 19.798, "refractive_index": 2.143, "tauc_gap_ev": 4.626, "bulk_modulus_gpa": 106.163, "shear_modulus_gpa": 51.238, "electronic_dielectric_constant": 4.434, "hse06_gap_between_levels_at_gamma_ev": 4.835, "failures": [], "structure_from_the_learned_potential": {"cubic_cell_side_angstrom": 10.792, "positions_angstrom": {"Hf": [[4.396, 9.429, 0.853], [8.98, 8.437, 2.019], [8.661, 8.966, 5.757], [4.886, 10.04, 6.44], [0.587, 6.279, 3.296], [8.342, 5.865, 4.47], [0.579, 7.389, 6.413], [10.327, 5.596, 0.332], [7.106, 0.354, 9.484], [7.935, 0.547, 3.613], [4.196, 5.68, 1.754], [5.996, 2.293, 6.785], [3.312, 6.847, 4.822], [0.607, 9.696, 3.994], [0.533, 3.953, 5.769], [9.878, 0.508, 0.63], [6.07, 6.248, 6.999], [7.61, 3.629, 0.251], [3.65, 8.046, 8.556], [9.039, 5.602, 8.087]], "O": [[1.622, 8.033, 4.602], [1.008, 7.059, 0.393], [9.191, 9.577, 3.823], [2.009, 1.638, 9.201], [0.955, 10.616, 10.536], [4.427, 5.899, 6.079], [0.472, 8.984, 8.512], [5.211, 3.946, 2.065], [4.331, 1.147, 5.872], [5.208, 8.838, 9.819], [0.014, 5.435, 7.162], [5.773, 0.459, 7.85], [8.802, 4.456, 9.722], [8.459, 9.917, 7.507], [8.313, 10.451, 1.722], [9.367, 7.619, 7.308], [2.67, 6.07, 2.961], [4.88, 7.293, 0.832], [5.278, 8.28, 7.322], [5.088, 3.581, 5.444], [3.749, 0.312, 1.789], [0.246, 2.221, 0.924], [3.192, 9.992, 7.703], [9.961, 2.832, 6.749], [2.75, 8.784, 1.891], [6.943, 1.964, 5.009], [0.375, 10.488, 2.087], [7.095, 7.393, 5.595], [9.071, 4.013, 1.498], [5.955, 4.1, 7.897], [1.5, 5.694, 5.172], [3.444, 4.917, 0.027], [7.59, 9.161, 9.731], [9.334, 1.801, 3.044], [6.399, 1.674, 2.542], [9.932, 7.072, 4.825], [7.635, 7.5, 3.308], [7.285, 6.683, 8.634], [7.642, 7.499, 0.779], [6.698, 9.889, 5.002], [4.304, 8.729, 4.903], [5.782, 9.333, 2.384], [10.065, 4.572, 4.148], [9.612, 6.4, 2.113], [3.364, 3.658, 8.69], [5.606, 2.884, 10.455], [2.187, 2.924, 6.209], [8.072, 1.714, 10.782], [1.141, 2.777, 3.922], [2.714, 9.051, 10.108], [4.011, 2.31, 3.391], [7.749, 1.847, 7.961], [0.468, 0.568, 7.439], [6.29, 5.311, 10.7], [9.682, 6.901, 9.62], [0.277, 8.201, 2.556], [3.063, 2.57, 0.833], [8.983, 0.515, 5.524], [0.754, 4.736, 1.893], [2.445, 7.383, 7.123], [9.923, 9.034, 0.226], [5.028, 6.66, 3.532], [7.915, 5.212, 6.402], [0.699, 4.376, 9.976], [4.766, 6.328, 8.873], [9.394, 0.182, 9.361], [10.692, 9.287, 5.877], [7.188, 4.5, 3.64], [5.554, 0.396, 0.113], [2.0, 0.231, 4.605]], "Ta": [[5.966, 8.302, 3.877], [4.735, 1.78, 1.339], [5.885, 3.2, 3.821], [4.897, 4.443, 9.484], [9.398, 8.799, 9.014], [9.416, 1.1, 7.238], [1.623, 10.631, 8.72], [2.165, 3.274, 10.136], [1.228, 8.893, 0.821], [2.813, 1.86, 4.797], [10.6, 3.136, 2.503], [6.423, 7.361, 10.254]]}}, "structure_relaxed_by_dft": {"cubic_cell_side_angstrom": 10.783, "positions_angstrom": {"Hf": [[4.383, 9.424, 0.87], [8.955, 8.415, 2.007], [8.653, 8.952, 5.744], [4.88, 10.038, 6.447], [0.612, 6.293, 3.274], [8.348, 5.859, 4.452], [0.572, 7.392, 6.411], [10.268, 5.592, 0.312], [7.114, 0.354, 9.488], [7.952, 0.535, 3.599], [4.248, 5.661, 1.754], [6.023, 2.289, 6.784], [3.299, 6.854, 4.816], [0.602, 9.696, 3.991], [0.55, 3.974, 5.76], [9.852, 0.546, 0.678], [6.033, 6.22, 6.98], [7.54, 3.654, 0.306], [3.634, 8.039, 8.541], [9.008, 5.593, 8.068]], "O": [[1.604, 8.025, 4.565], [0.964, 7.063, 0.371], [9.182, 9.561, 3.808], [2.12, 1.595, 9.312], [0.887, 10.6, 10.533], [4.378, 5.876, 6.077], [0.481, 8.977, 8.486], [5.3, 3.908, 2.02], [4.358, 1.165, 5.867], [5.175, 8.823, 9.807], [0.006, 5.453, 7.142], [5.803, 0.441, 7.841], [8.715, 4.5, 9.746], [8.502, 9.941, 7.481], [8.274, 10.413, 1.699], [9.323, 7.613, 7.295], [2.693, 6.049, 2.943], [4.853, 7.301, 0.834], [5.263, 8.256, 7.31], [5.191, 3.622, 5.459], [3.808, 0.299, 1.884], [0.337, 2.269, 0.854], [3.212, 9.982, 7.698], [9.965, 2.856, 6.739], [2.727, 8.793, 1.893], [6.976, 1.94, 4.997], [0.36, 10.497, 2.089], [7.074, 7.375, 5.575], [9.092, 4.004, 1.476], [5.912, 4.084, 7.902], [1.497, 5.703, 5.152], [3.38, 4.887, 0.088], [7.552, 9.115, 9.673], [9.372, 1.729, 2.879], [6.414, 1.639, 2.551], [9.932, 7.063, 4.814], [7.642, 7.484, 3.307], [7.235, 6.623, 8.618], [7.644, 7.443, 0.762], [6.722, 9.881, 4.994], [4.307, 8.726, 4.905], [5.797, 9.282, 2.368], [10.086, 4.549, 4.114], [9.615, 6.384, 2.124], [3.259, 3.65, 8.757], [5.582, 2.87, 10.424], [2.201, 2.943, 6.204], [8.042, 1.75, 0.01], [1.166, 2.773, 3.899], [2.694, 9.087, 10.096], [4.052, 2.374, 3.435], [7.758, 1.852, 7.952], [0.469, 0.611, 7.529], [6.196, 5.313, 10.717], [9.653, 6.899, 9.589], [0.257, 8.209, 2.539], [3.078, 2.557, 0.933], [9.042, 0.546, 5.477], [0.776, 4.739, 1.85], [2.456, 7.412, 7.059], [9.89, 9.025, 0.229], [5.038, 6.635, 3.535], [7.892, 5.198, 6.379], [0.649, 4.391, 9.937], [4.707, 6.308, 8.86], [9.331, 0.177, 9.402], [10.677, 9.288, 5.87], [7.248, 4.481, 3.578], [5.532, 0.382, 0.098], [1.998, 0.23, 4.622]], "Ta": [[5.968, 8.282, 3.892], [4.766, 1.767, 1.342], [5.93, 3.188, 3.822], [4.818, 4.418, 9.466], [9.406, 8.803, 9.005], [9.421, 1.11, 7.222], [1.666, 10.635, 8.766], [2.086, 3.265, 10.269], [1.198, 8.89, 0.816], [2.815, 1.869, 4.794], [10.623, 3.154, 2.48], [6.404, 7.354, 10.23]]}}, "run_times": ["melt and quench on the learned potential PET-MAD-S 1.6 (with VASP's single points, to correct its pressure), 3 runs (102 atoms): 7,140 to 12,522 s each on 4 vCPUs (AMD EPYC).", "r²SCAN+rVV10 relaxation in VASP, 6 runs (102 atoms): 361 to 688 s each on 16 vCPUs (AMD EPYC, Intel Xeon).", "r²SCAN response to a field in VASP, 4 runs (102 atoms): 1,152 to 4,706 s each on 16 vCPUs (AMD EPYC, Intel Xeon).", "r²SCAN+rVV10 force constants in VASP, 4 runs (102 atoms): 491 to 785 s each on 16 vCPUs (AMD EPYC, Intel Xeon).", "r²SCAN+rVV10 elastic constants in VASP, 6 runs (102 atoms): 1,075 to 1,514 s each on 16 vCPUs (AMD EPYC, Intel Xeon).", "HSE06 levels in VASP, 4 runs (102 atoms): 180 to 518 s each on 16 vCPUs (AMD EPYC, Intel Xeon).", "r²SCAN optical spectrum in VASP, 4 runs (102 atoms): 458 to 1,130 s each on 16 vCPUs (AMD EPYC, Intel Xeon).", "melt and quench on the learned potential PET-MAD-S 1.6, 3 runs (102 atoms): 5,418 to 5,987 s each on 4 vCPUs (Intel Xeon)."]}